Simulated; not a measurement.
{"formula": "BaMg3Ge2", "space_group": "C2/m", "property": "surface energy and work function", "of": {"face": "(1 0 0)", "termination": "Mg, with Ge at 0.30 Å, Mg at 0.64 Å and Ba at 1.06 Å beneath it as cut"}, "method": {"name": "r²SCAN on a slab", "program": "dft", "known_error": "In our r²SCAN tests, work functions were 0.2 eV too low on average and up to 0.7 (37 faces of 16 crystals), and five elements' mean surface energies within 21% of measurement; compounds' are untested."}, "notes": ["The surface stress is rough: in our test on one face of a metal, it went from 0.8 to 1.9 N/m with the mesh and the thickness.", "The slab is bare and stoichiometric. A learned potential (PET-OMat) chose its cut and starting positions, from which r²SCAN relaxed it. A reconstruction may have been missed, and no other thickness was tried."], "values": {"surface_energy_J_per_m2": 0.79, "work_function_eV": 3.54, "tensile_surface_stress_averaged_over_directions_N_per_m": 0.4, "outer_atoms_move_out_from_slab_middle_A": {"Mg": 0.1}}, "structure": {"cell": {"a": 18.268, "b": 4.472, "c": 11.127, "beta": 103.4}, "sites": [["Ba", "2a", 0, 0, 0], ["Ba", "4i", 0.1543, 0, 0.7056], ["Mg", "2d", 0, 0.5, 0.5], ["Mg", "4i", 0.0449, 0, 0.3463], ["Mg", "4i", 0.2139, 0, 0.3923], ["Mg", "4i", 0.3218, 0, 0.0242], ["Mg", "4i", 0.3738, 0, 0.7848], ["Ge", "4i", 0.197, 0, 0.1336], ["Ge", "4i", 0.3545, 0, 0.5352], ["Ge", "4i", 0.4725, 0, 0.2194]], "relaxed_in": "r²SCAN", "starting_structure": "a calculated one from the Alexandria database", "slab": {"atoms": 36, "thickness_A": 17.8, "surface_cell": {"a": 4.47, "b": 11.13, "gamma": 90.0}}}, "ground_state": {"method": "r²SCAN", "program": "dft", "energy_above_hull_meV_per_atom": 48, "magnetic_order": "none"}, "notes_on_the_results": {"notes": ["The cut breaks 12.1 Ba–Mg (3.63 to 3.90 Å), 8.0 Ba–Ge (3.65 Å), 8.0 Mg–Ge (2.69 to 2.82 Å) and 4.0 Mg–Mg (3.32 Å) bonds per nm², besides 4.0 Mg–Mg (3.39 Å) contacts, for the two new faces together.", "Another cut of this face gives 0.65 J/m², as the mean of its two sides."]}, "run_times": {"this_property": ["The learned potential PET-OMat, first guess at the structure, which DFT may not use (18 atoms): 9 s on 4 vCPUs (AMD EPYC).", "The learned potential PET-OMat, screening and relaxations of candidate slabs, 3 runs (at most 112 atoms): from 47 s (1 face) to 7.4 min (14 faces) on 16 vCPUs (AMD EPYC), summing to 9.1 min.", "r²SCAN relaxation in a fixed cell, 5 runs (cell with vacuum): from 65 s (18 atoms, 36 k-points, 4 steps) to 4.0 min (36 atoms, 36 k-points, 5 steps) on 16 vCPUs (Intel Xeon), summing to 11 min.", "r²SCAN single point, 9 runs: from 39 s (18 atoms, 78 k-points, cell with vacuum) to 2.4 min (36 atoms, 252 k-points) on 16 vCPUs (Intel Xeon), summing to 16 min.", "Together these used 9.7 vCPU-hours.", "These runs were for 5 cuts of its faces together."]}}